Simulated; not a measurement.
{"material": "amorphous La₀.₉Hf₀.₁O₀.₉₄N₀.₄ on 4H-SiC", "family": "amorphous insulators on GaN and silicon carbide", "design": {"channel": "4H-SiC", "host": "La", "guest": "Hf", "share": 0.1, "nitrogen": 0.3}, "what": "one cell of amorphous La₀.₉Hf₀.₁O₀.₉₄N₀.₄", "formula": "Hf4La36N16O38", "method": "Quenched from the melt with the learned potential PET-MAD, which also gave the vibrations, and relaxed with its cell in r²SCAN (our DFT code). The gap with vibrations is from one snapshot, so its difference from the gap at rest is noisy. A gap is at Γ. It passes over one filled level for every 20 anions, and up to as many empty ones that are spread over fewer than ten atoms. The optical permittivity is from r²SCAN in VASP.", "check_against_measurements": {"summary": "Barriers for holes were compared with 18 photoemission values from three groups, mostly of simple oxides on GaN. A change of insulator within one group's values was 0.63 eV off, against 1.03 eV for predicting no change, but among the metal oxides alone it was hardly better than predicting no change. Barriers for electrons failed the same check (1.6 eV off, no better than no change), and oxynitrides, the interface's own dipole and the other properties are unchecked.", "properties": {"barrier for holes": {"bar": "missed, with an error in a change of 0.63 eV, where 0.5 was allowed and predicting no change gives 1.03", "least_change_taken_as_resolved": "0.65 eV"}}, "failed": {"barrier for electrons": "an error in a change of 1.63 eV, against a bar of 0.50 and 1.60 for predicting no change"}}, "known_limit": "Against 12 measured cases on GaN and SiC, ten of this method's conduction edges were within about 0.8 eV, as often high as low. MgO's was about 3 eV too low, and that of an oxide of Al and Ti 1.5 eV too high. So a change in the barrier for electrons between insulators was no better than predicting none.", "caveats": ["By our own rule, a cell is partly crystallised if its cations' strongest Bragg peak is over half a perfect crystal's. Glassy ones have 0.15 to 0.4 of it, and some lie between.", "The hybrid's gaps of these glasses can miss those of real films by about 2 eV either way. Silica's is 9.9 eV against a measured 8.9 (Afanas'ev and Stesmans, 2000), and MgO's barriers on GaN are 2.3 eV for holes and 0.1 for electrons, against a measured 1.2 and 2.8 (Supardan and colleagues, 2019)."], "quench_ps": 13.8, "partly_crystallised": true, "density_g_cm3": 6.097, "optical_permittivity_zz": 4.888, "gap_ev": {"r2scan": 2.091, "hse06": 2.808, "dielectric_dependent_pbe0": 3.212, "dielectric_dependent_pbe0_with_vibrations": 3.085}, "cations": {"Hf": {"anions_around": 5.5, "median_bond_angstrom": 2.112}, "La": {"anions_around": 5.639, "median_bond_angstrom": 2.467}}, "largest_force_left_ev_angstrom": 0.039, "structure_from_learned_potential": {"lattice_angstrom": [[12.062, 0.0, 0.0], [0.0, 12.062, 0.0], [0.0, 0.0, 12.062]], "sites_fractional": [["O", 0.9656, 0.0128, 0.4791], ["La", 0.3978, 0.5891, 0.1546], ["La", 0.8532, 0.709, 0.8594], ["La", 0.0869, 0.7066, 0.6581], ["O", 0.7045, 0.1038, 0.8112], ["La", 0.3817, 0.6932, 0.5727], ["La", 0.5446, 0.2007, 0.7703], ["La", 0.949, 0.3252, 0.1845], ["O", 0.9924, 0.8279, 0.7739], ["La", 0.0933, 0.0859, 0.1833], ["O", 0.9468, 0.3144, 0.8292], ["N", 0.8001, 0.01, 0.0304], ["La", 0.0679, 0.9176, 0.9235], ["La", 0.7011, 0.5993, 0.1989], ["La", 0.8909, 0.9516, 0.6558], ["O", 0.8247, 0.4495, 0.5752], ["O", 0.0663, 0.4324, 0.037], ["O", 0.7644, 0.2055, 0.4558], ["N", 0.9925, 0.5755, 0.7873], ["La", 0.863, 0.1499, 0.9073], ["La", 0.5065, 0.4139, 0.3917], ["O", 0.2526, 0.256, 0.9949], ["O", 0.0723, 0.5474, 0.5464], ["La", 0.6651, 0.811, 0.4027], ["O", 0.2103, 0.5379, 0.1961], ["O", 0.7149, 0.9811, 0.5333], ["O", 0.9486, 0.7827, 0.543], ["La", 0.3267, 0.2169, 0.3133], ["O", 0.4839, 0.8437, 0.4929], ["O", 0.6911, 0.7829, 0.0577], ["Hf", 0.2134, 0.3885, 0.1082], ["N", 0.5752, 0.5125, 0.0781], ["O", 0.7114, 0.6917, 0.5477], ["O", 0.9586, 0.7549, 0.02], ["O", 0.9978, 0.0642, 0.7768], ["La", 0.0019, 0.4241, 0.6756], ["La", 0.159, 0.5614, 0.8977], ["N", 0.6861, 0.4671, 0.3667], ["N", 0.9373, 0.4241, 0.3516], ["O", 0.3793, 0.0773, 0.4623], ["O", 0.2867, 0.369, 0.4458], ["La", 0.1287, 0.2064, 0.8444], ["La", 0.539, 0.5741, 0.8952], ["N", 0.2997, 0.0574, 0.1999], ["N", 0.7782, 0.2938, 0.0532], ["La", 0.1355, 0.4761, 0.3689], ["La", 0.3475, 0.8089, 0.8562], ["La", 0.5146, 0.8342, 0.1359], ["N", 0.1486, 0.2927, 0.2315], ["O", 0.2657, 0.6858, 0.732], ["La", 0.6542, 0.5394, 0.6368], ["Hf", 0.347, 0.3554, 0.8837], ["La", 0.7131, 0.1216, 0.1578], ["O", 0.5045, 0.7086, 0.7241], ["La", 0.5736, 0.1254, 0.4664], ["O", 0.7572, 0.8546, 0.7735], ["La", 0.5591, 0.3325, 0.1034], ["La", 0.3628, 0.0865, 0.0148], ["O", 0.4653, 0.5256, 0.5452], ["N", 0.48, 0.986, 0.7618], ["La", 0.0605, 0.8541, 0.4046], ["O", 0.5296, 0.2812, 0.5618], ["La", 0.8493, 0.4409, 0.9331], ["La", 0.657, 0.9433, 0.9214], ["La", 0.8571, 0.8599, 0.1496], ["Hf", 0.8021, 0.3694, 0.4325], ["La", 0.6003, 0.8683, 0.6595], ["La", 0.1309, 0.7257, 0.1536], ["N", 0.205, 0.397, 0.7831], ["N", 0.7239, 0.5483, 0.8274], ["N", 0.5575, 0.7019, 0.2683], ["O", 0.545, 0.0219, 0.0661], ["La", 0.8916, 0.62, 0.4438], ["O", 0.8128, 0.7305, 0.3034], ["N", 0.9003, 0.1457, 0.2529], ["La", 0.3189, 0.036, 0.671], ["N", 0.0521, 0.8961, 0.213], ["N", 0.3286, 0.4831, 0.989], ["O", 0.7322, 0.979, 0.3008], ["O", 0.056, 0.6685, 0.3374], ["Hf", 0.8427, 0.0741, 0.3905], ["O", 0.3931, 0.3862, 0.2109], ["O", 0.1932, 0.7579, 0.9603], ["O", 0.5464, 0.225, 0.3024], ["O", 0.4758, 0.2457, 0.9507], ["La", 0.3438, 0.371, 0.6266], ["O", 0.3207, 0.775, 0.214], ["O", 0.451, 0.7298, 0.9924], ["La", 0.3423, 0.9091, 0.3575], ["O", 0.2339, 0.8269, 0.4986], ["O", 0.2446, 0.9854, 0.8672], ["N", 0.338, 0.2035, 0.7438], ["O", 0.0532, 0.1086, 0.998], ["O", 0.4745, 0.4139, 0.784]]}, "structure_after_r2scan": {"lattice_angstrom": [[12.017, -0.396, 0.029], [-0.396, 12.23, 0.229], [0.029, 0.229, 12.15]], "sites_fractional": [["O", 0.9683, 0.9944, 0.458], ["La", 0.3863, 0.5714, 0.1472], ["La", 0.8665, 0.692, 0.8474], ["La", 0.1101, 0.6904, 0.6558], ["O", 0.6658, 0.0824, 0.8227], ["La", 0.4006, 0.7507, 0.5486], ["La", 0.5415, 0.2315, 0.7684], ["La", 0.921, 0.3134, 0.2307], ["O", 0.0189, 0.8112, 0.7642], ["La", 0.0912, 0.0916, 0.1633], ["O", 0.9257, 0.2815, 0.8243], ["N", 0.7943, 0.9933, 0.0279], ["La", 0.0839, 0.8981, 0.9159], ["La", 0.7019, 0.6015, 0.1972], ["La", 0.9174, 0.9197, 0.6392], ["O", 0.8156, 0.4549, 0.5978], ["O", 0.0328, 0.4111, 0.0415], ["O", 0.7617, 0.2014, 0.4129], ["N", 0.9961, 0.5624, 0.7797], ["La", 0.8577, 0.0954, 0.8706], ["La", 0.5185, 0.4701, 0.4037], ["O", 0.2302, 0.2548, 0.0009], ["O", 0.1299, 0.5229, 0.5671], ["La", 0.677, 0.8066, 0.4201], ["O", 0.1891, 0.531, 0.1777], ["O", 0.7409, 0.9737, 0.5287], ["O", 0.966, 0.7582, 0.5454], ["La", 0.3067, 0.245, 0.3316], ["O", 0.4871, 0.874, 0.3931], ["O", 0.6879, 0.7818, 0.108], ["Hf", 0.1911, 0.3732, 0.1147], ["N", 0.5673, 0.5002, 0.0933], ["O", 0.7193, 0.6845, 0.5585], ["O", 0.9489, 0.7557, 0.0166], ["O", 0.0075, 0.0478, 0.7529], ["La", 0.9927, 0.4117, 0.6718], ["La", 0.142, 0.535, 0.9104], ["N", 0.7195, 0.4772, 0.3624], ["N", 0.9442, 0.4025, 0.4163], ["O", 0.3507, 0.092, 0.456], ["O", 0.3105, 0.4098, 0.4472], ["La", 0.1297, 0.1952, 0.8345], ["La", 0.5395, 0.556, 0.9168], ["N", 0.2999, 0.0859, 0.1991], ["N", 0.7635, 0.2911, 0.0853], ["La", 0.1308, 0.4774, 0.3756], ["La", 0.3484, 0.7797, 0.861], ["La", 0.5088, 0.8196, 0.1937], ["N", 0.1244, 0.291, 0.2439], ["O", 0.2971, 0.6603, 0.7056], ["La", 0.6543, 0.5264, 0.6563], ["Hf", 0.3393, 0.3502, 0.8861], ["La", 0.7133, 0.1027, 0.1421], ["O", 0.4463, 0.8643, 0.6943], ["La", 0.5609, 0.1575, 0.461], ["O", 0.7791, 0.8758, 0.7884], ["La", 0.5517, 0.3228, 0.1313], ["La", 0.3679, 0.0872, 0.0113], ["O", 0.4766, 0.5738, 0.5603], ["N", 0.515, 0.1005, 0.6371], ["La", 0.0629, 0.8402, 0.3966], ["O", 0.6133, 0.336, 0.5477], ["La", 0.849, 0.4007, 0.9448], ["La", 0.6479, 0.8893, 0.9531], ["La", 0.8693, 0.8644, 0.1562], ["Hf", 0.7769, 0.3625, 0.4637], ["La", 0.6261, 0.9583, 0.6838], ["La", 0.131, 0.7184, 0.15], ["N", 0.1963, 0.3851, 0.7882], ["N", 0.7229, 0.5438, 0.8456], ["N", 0.5454, 0.6492, 0.2859], ["O", 0.5338, 0.9927, 0.0671], ["La", 0.8809, 0.606, 0.4462], ["O", 0.8195, 0.7387, 0.3169], ["N", 0.9046, 0.1231, 0.2402], ["La", 0.3352, 0.0429, 0.66], ["N", 0.0786, 0.8934, 0.2088], ["N", 0.3289, 0.4917, 0.9691], ["O", 0.7334, 0.9641, 0.2971], ["O", 0.0555, 0.6544, 0.3381], ["Hf", 0.8391, 0.0612, 0.385], ["O", 0.3514, 0.3788, 0.1855], ["O", 0.1842, 0.7271, 0.9517], ["O", 0.5064, 0.2818, 0.3275], ["O", 0.473, 0.2589, 0.9658], ["La", 0.3125, 0.4671, 0.6353], ["O", 0.3213, 0.7671, 0.1934], ["O", 0.4908, 0.737, 0.9761], ["La", 0.3181, 0.9501, 0.3312], ["O", 0.235, 0.8283, 0.4996], ["O", 0.2753, 0.9512, 0.881], ["N", 0.3384, 0.1858, 0.785], ["O", 0.0508, 0.0737, 0.9785], ["O", 0.4648, 0.4196, 0.7764]]}, "run_times": ["r²SCAN and HSE06 on the channel's crystal in our DFT code (8 atoms): 8 s on 16 vCPUs (Intel Xeon).", "melt, quench and vibrations of the glass with PET-MAD, 6 runs (94 atoms): 1,644 to 1,760 s each on 4 vCPUs (AMD EPYC).", "r²SCAN relaxation of the glass in our DFT code, 6 runs (94 atoms): 402 to 1,306 s each on 16 vCPUs (AMD EPYC, Intel Xeon).", "levels of the glass in our DFT code, once with HSE06 and twice with dielectric-dependent PBE0, 6 runs (94 atoms): 404 to 981 s each on 16 vCPUs (AMD EPYC, Intel Xeon).", "melt and quench of the insulator on the channel with PET-MAD, 10 runs (270 atoms): 1,060 to 19,045 s each on 16 vCPUs (AMD EPYC).", "r²SCAN relaxation of the stack in our DFT code, 10 runs (366 atoms): 246 to 635 s each on 16 vCPUs (AMD EPYC, Intel Xeon)."]}